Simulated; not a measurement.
{"formula": "Ti9InGa2", "space_group": "P4/mmm", "property": "magnetic ground state among collinear orders", "method": {"name": "r²SCAN", "program": "dft", "known_error": "On metals with no moment on V to Ni or in an f shell in our tests, it told rightly whether a magnet has a net moment or is an antiferromagnet in 4 of 7, gave moments to 7 of 18 that have no magnetic order, and made weak magnets' moments several times too large. Its competing phases and elements may have used any of our builds. Put on one zero, their energies agreed within 0.13 meV per atom in nine of ten, but about one magnetic run in fifty ended in another state."}, "notes": ["The moments are spins alone, and a site's is that within a sphere whose radius is about 0.4 of its atom's shortest bond.", "A label such as Ti2 counts that element's sites, in the structure's order.", "r²SCAN can give a metal moments that are too large, or that the real one lacks, and can choose the wrong order."], "caution": "Some of these results are doubtful; see the notes after them.", "structure": {"cell": {"a": 4.088, "c": 12.083}, "sites": [["Ti", "1a", 0, 0, 0], ["Ti", "2e", 0, 0.5, 0.5], ["Ti", "2g", 0, 0, 0.338], ["Ti", "4i", 0, 0.5, 0.1757], ["In", "1c", 0.5, 0.5, 0], ["Ga", "2h", 0.5, 0.5, 0.3369]], "relaxed_in": "r²SCAN", "starting_structure": "a calculated one from the Alexandria database"}, "values": {"magnetic_order": "antiferromagnetic", "kind_of_order_is_decided_in_this_method": false, "net_moment_μB_per_formula_unit": 0.0, "site_moments_μB": {"Ti2": [0.56, -0.56], "Ti4": [0.57, -0.57]}, "list_of_orders": [{"order": "spins opposed in none of the Ti2–Ti2 pairs at 2.86 Å, none of the Ti4–Ti4 pairs at 2.86 Å, none of the Ti1–Ti4 pairs at 3.01 Å and all of the Ti2–Ti4 pairs at 4.00 Å (0.6 to 1.0 μB on only 7/9 of the Ti)", "energy_meV_per_magnetic_atom": -37}, {"order": "spins opposed in all of the Ti2–Ti2 pairs at 2.86 Å, none of the Ti4–Ti4 pairs at 2.86 Å, none of the Ti1–Ti4 pairs at 3.01 Å and half of the Ti2–Ti4 pairs at 4.00 Å (0.4 to 1.0 μB on only 7/9 of the Ti)", "energy_meV_per_magnetic_atom": -25}, {"order": "spins opposed in all of the Ti4–Ti4 pairs at 2.86 Å and half of the Ti1–Ti4 pairs at 3.01 Å (0.4 μB on only 5/9 of the Ti)", "energy_meV_per_magnetic_atom": -23}, {"order": "parallel spins (0.5 to 1.0 μB on Ti)", "energy_meV_per_magnetic_atom": 0}]}, "ground_state": {"method": "r²SCAN", "program": "dft", "energy_above_hull_meV_per_atom": 19}, "notes_on_the_results": {"notes": ["By their coarse meshes of k-points, the list's energies can be several meV off.", "The magnetic order is undecided, since the lowest states are too close to rank with confidence. One of them has a net moment of 4.1 μB per formula unit, and the values are for another. Spins are opposed in all of the Ti2–Ti2 pairs at 2.89 Å and in all of the Ti4–Ti4 pairs at 2.89 Å.", "This is the lowest state found from 80 collinear starts. The list's distances and energies, per magnetic atom, are from rougher runs with fewer k-points, on one structure close to the final one. The order that ends lowest has all of Ti2–Ti2 at 2.86 Å, all of Ti4–Ti4 at 2.86 Å and all of Ti2–Ti4 at 4.00 Å opposed. With the two compared states relaxed and with the full k-points, this state lies 11.7 meV per magnetic atom below parallel spins. The order that is lowest in the list ends 4.0 meV per magnetic atom above this one. The list leaves out further states, from −19.0 up. The atoms that count as magnetic here are 2/3 of the Ti."]}}